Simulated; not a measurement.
{"material": "amorphous Hf₃₃Al₂₄La₂₃Y₂₀ oxynitride with 35% N", "family": "amorphous high-κ oxides", "design": {"base": "Hf", "second": "La", "second_percent": 23, "third": "Y", "third_percent": 20, "fourth": "Al", "fourth_percent": 24, "nitrogen": 35}, "nominal_atomic_percent": {"Al": 9.93, "Hf": 13.65, "La": 9.52, "N": 20.52, "O": 38.11, "Y": 8.27}, "method": "One cell of this glass, which learned potentials quenched from the melt and DFT then relaxed. One cell's values scatter about the glass's. Springs kept the hot anions from pairing. So fast a quench leaves more disorder than a real glass has, and the composition may really crystallise or unmix. VASP then calculated the cells in r²SCAN+rVV10 at one k-point, without spin. A cell counts as relaxed if no force is over 0.15 eV/Å. A learned potential proposes how the ions follow a strain or a field, and directions in which it slides are pinned. That can leave one cell's modulus a fifth too high. The moduli are Voigt's averages, an upper bound. Neighbours are counted within 1.32 times the cation's usual distance to its three nearest anions, and their means are over the cations. The mean bond length averages each kind of bond's median. The formation energy is from the elements' crystals and molecules, whose runs had their own cutoff and k-meshes, with no correction. The electrons' responses are plain r²SCAN's. The spectrum is of independent electrons on a finer mesh, with the empty bands raised by HSE06's shift. Tauc's line is fitted where α is 30,000 to 200,000 per cm, and no gap is given where it ends well below the cells' lowest transitions. The index is at 633 nm, from ε∞ in a finite field, with that spectrum's dispersion.", "check_against_measurements": {"summary": "Against measurements on dense films and bulk glasses of oxides and oxynitrides, this method's mean error, and its root-mean-square error in a change, were: density 1% low and 5% (45 cases); Young's modulus 18% low and 21% (29 cases); index 1% high and 3% (34 cases); dielectric constant κ 3% low and 37% (76 cases); Tauc gap 13% low and 23% (31 cases, and 1 with no value). Over amorphous materials of all sorts, they were 1% high and 2% for 50 bond lengths, and 1% high and 13% for 53 coordination numbers. No formation energy or thermal conductivity was compared.", "properties": {"density": {"bar": "met", "least_change_taken_as_resolved": "12%"}, "Young's modulus": {"bar": "missed, with an error in a change of 21% (23% among films), against a bar of 11% and 64% for predicting no change", "least_change_taken_as_resolved": "26%"}, "refractive index": {"bar": "missed, with an error in a change of 4.1% among films, against a bar of 3.5% and 19% for predicting no change", "least_change_taken_as_resolved": "7%"}, "dielectric constant κ": {"bar": "missed, with an error in a change of 37% (45% among films), against a bar of 15% and 90% for predicting no change", "least_change_taken_as_resolved": "57%"}, "Tauc gap": {"bar": "missed, with an error in a change of 23%, against a bar of 9% and 39% for predicting no change", "least_change_taken_as_resolved": "26%"}, "mean bond length": {"bar": "missed, with an error in a change of 2.7% among films, against a bar of 2% and 22% for predicting no change", "least_change_taken_as_resolved": "4%"}, "mean coordination number": {"bar": "missed, with an error in a change of 13% (15% among films), against a bar of 10% and 69% for predicting no change", "least_change_taken_as_resolved": "17%"}}}, "atoms_in_the_cell": {"Al": 10, "Hf": 13, "La": 10, "N": 20, "O": 38, "Y": 8}, "density_g_per_cm3": 6.5, "youngs_modulus_gpa": 94.84, "mean_coordination": 5.561, "mean_bond_length_angstrom": 2.204, "formation_energy_ev_per_atom": -2.879, "static_dielectric_constant": 19.337, "refractive_index": 2.193, "tauc_gap_ev": 3.437, "bulk_modulus_gpa": 97.277, "shear_modulus_gpa": 35.454, "electronic_dielectric_constant": 4.573, "hse06_gap_between_levels_at_gamma_ev": 3.238, "failures": [], "structure_from_the_learned_potential": {"cubic_cell_side_angstrom": 11.265, "positions_angstrom": {"Al": [[2.142, 10.62, 11.159], [10.246, 3.752, 6.636], [3.591, 2.669, 0.88], [3.318, 1.344, 9.656], [4.178, 6.687, 9.647], [6.27, 8.72, 5.785], [3.136, 11.208, 5.76], [3.0, 8.138, 0.215], [5.541, 11.236, 7.639], [8.354, 2.212, 0.63]], "Hf": [[6.242, 8.553, 9.227], [6.06, 3.086, 2.494], [4.221, 8.653, 2.86], [0.421, 3.477, 1.763], [1.054, 6.375, 3.663], [2.342, 0.258, 2.633], [6.862, 7.429, 0.701], [0.915, 9.237, 5.742], [11.189, 0.565, 4.632], [9.415, 4.983, 10.276], [2.272, 8.996, 8.592], [10.315, 0.523, 1.7], [3.421, 5.613, 1.812]], "La": [[3.478, 6.058, 6.372], [5.956, 4.247, 10.18], [8.961, 9.129, 3.812], [0.453, 0.861, 7.918], [6.524, 6.201, 4.093], [2.031, 4.367, 9.821], [5.538, 3.098, 6.54], [9.342, 9.557, 10.401], [5.489, 11.018, 0.438], [5.898, 0.294, 4.039]], "N": [[8.783, 4.455, 5.767], [5.078, 7.038, 1.911], [6.045, 6.664, 10.029], [1.087, 7.239, 5.474], [2.658, 9.721, 6.737], [3.22, 9.809, 1.276], [5.903, 9.465, 7.407], [6.818, 1.629, 1.453], [6.971, 9.27, 11.024], [4.003, 8.55, 9.815], [1.68, 1.049, 5.711], [0.998, 10.22, 3.646], [11.181, 4.681, 3.261], [2.274, 7.363, 2.189], [7.708, 7.561, 5.595], [8.653, 6.452, 0.134], [10.368, 10.329, 5.779], [0.838, 1.712, 2.838], [2.278, 3.919, 1.031], [8.188, 3.386, 10.566]], "O": [[3.657, 10.74, 4.054], [6.984, 3.754, 8.164], [2.023, 2.272, 8.889], [3.148, 6.332, 11.08], [4.914, 4.169, 1.287], [7.215, 10.133, 5.083], [5.719, 5.436, 6.152], [4.079, 5.204, 8.688], [0.329, 8.831, 7.833], [4.838, 0.548, 9.168], [6.573, 2.565, 4.396], [10.699, 7.473, 2.943], [4.67, 0.696, 6.249], [4.144, 1.825, 2.432], [4.064, 2.88, 10.393], [2.816, 5.208, 3.776], [8.252, 8.56, 8.653], [10.616, 2.409, 5.438], [0.591, 4.553, 6.643], [10.223, 2.781, 8.134], [9.563, 11.206, 8.68], [7.861, 7.411, 2.565], [3.409, 3.816, 6.105], [1.429, 8.85, 10.839], [11.066, 4.556, 0.011], [9.376, 0.579, 3.498], [2.145, 10.97, 9.419], [9.818, 9.796, 1.567], [9.719, 2.602, 1.718], [0.804, 11.103, 0.918], [7.118, 0.789, 7.439], [7.651, 4.409, 2.682], [9.678, 5.723, 8.433], [9.163, 0.719, 0.018], [3.056, 0.957, 0.21], [2.111, 6.869, 8.406], [5.789, 9.862, 2.447], [4.933, 8.085, 4.74]], "Y": [[1.615, 3.281, 5.043], [8.924, 3.042, 4.076], [9.386, 5.892, 2.148], [8.455, 10.126, 7.093], [7.777, 5.833, 7.154], [0.153, 6.64, 7.435], [0.64, 8.931, 1.809], [8.403, 1.931, 8.805]]}}, "structure_relaxed_by_dft": {"cubic_cell_side_angstrom": 11.254, "positions_angstrom": {"Al": [[2.112, 10.607, 11.149], [10.299, 3.801, 6.772], [3.588, 2.681, 0.896], [3.348, 1.333, 9.663], [4.042, 6.739, 9.485], [6.261, 8.718, 5.729], [3.143, 11.23, 5.713], [2.995, 8.142, 0.201], [5.519, 11.235, 7.569], [8.303, 2.09, 0.653]], "Hf": [[6.2, 8.61, 9.193], [6.111, 3.104, 2.527], [4.166, 8.635, 2.87], [0.38, 3.437, 1.79], [1.001, 6.329, 3.658], [2.395, 0.289, 2.587], [6.783, 7.431, 0.701], [0.939, 9.214, 5.717], [11.191, 0.549, 4.648], [9.339, 4.81, 10.189], [2.314, 9.082, 8.58], [10.299, 0.49, 1.751], [3.364, 5.599, 1.772]], "La": [[3.521, 6.04, 6.273], [5.977, 4.377, 10.222], [8.981, 9.051, 3.797], [0.474, 0.929, 7.878], [6.539, 6.204, 4.037], [2.114, 4.33, 9.726], [5.561, 3.124, 6.59], [9.337, 9.63, 10.368], [5.456, 10.957, 0.456], [5.928, 0.308, 3.997]], "N": [[8.866, 4.487, 5.853], [5.054, 6.997, 1.894], [5.938, 6.724, 9.799], [1.082, 7.198, 5.468], [2.651, 9.773, 6.711], [3.182, 9.808, 1.299], [5.872, 9.465, 7.331], [6.797, 1.559, 1.565], [6.973, 9.278, 11.002], [3.99, 8.649, 9.868], [1.704, 1.092, 5.706], [1.016, 10.191, 3.69], [11.102, 4.588, 3.339], [2.272, 7.343, 2.205], [7.705, 7.565, 5.511], [8.249, 6.1, 0.02], [10.391, 10.28, 5.801], [0.807, 1.675, 2.866], [2.214, 3.908, 0.974], [8.102, 3.226, 10.566]], "O": [[3.667, 10.715, 4.027], [7.058, 3.883, 8.198], [2.103, 2.272, 8.829], [3.148, 6.341, 11.029], [4.86, 4.128, 1.356], [7.225, 10.117, 5.029], [5.762, 5.44, 6.107], [4.064, 5.107, 8.668], [0.398, 8.793, 7.872], [4.833, 0.516, 9.119], [6.548, 2.602, 4.431], [10.692, 7.38, 2.838], [4.672, 0.734, 6.194], [4.073, 1.782, 2.449], [4.117, 2.854, 10.412], [2.755, 5.166, 3.752], [8.241, 8.627, 8.614], [10.613, 2.355, 5.648], [0.691, 4.537, 6.764], [10.239, 2.968, 8.359], [9.576, 0.029, 8.626], [7.897, 7.391, 2.432], [3.465, 3.81, 6.027], [1.401, 8.849, 10.834], [10.794, 4.716, 0.27], [9.38, 0.59, 3.554], [2.105, 11.011, 9.421], [9.824, 9.746, 1.588], [9.712, 2.534, 1.675], [0.8, 11.1, 0.945], [7.088, 0.822, 7.387], [7.701, 4.382, 2.706], [9.74, 5.799, 8.462], [9.115, 0.608, 0.071], [3.038, 0.954, 0.216], [2.351, 6.935, 8.381], [5.776, 9.776, 2.439], [4.904, 8.033, 4.73]], "Y": [[1.628, 3.272, 5.062], [9.021, 3.124, 4.166], [9.382, 5.793, 1.954], [8.458, 10.161, 7.052], [7.805, 5.909, 7.158], [0.256, 6.641, 7.499], [0.666, 8.921, 1.827], [8.368, 1.969, 8.745]]}}, "run_times": ["melt and quench on the learned potential PET-MAD-S 1.6 (with VASP's single points, to correct its pressure), 6 runs (97 to 104 atoms): 6,064 to 10,354 s each on 4 vCPUs (AMD EPYC).", "r²SCAN+rVV10 relaxation in VASP, 6 runs (97 to 104 atoms): 412 to 1,745 s each on 16 vCPUs (AMD EPYC, Intel Xeon).", "r²SCAN response to a field in VASP, 4 runs (97 to 104 atoms): 1,541 to 4,096 s each on 16 vCPUs (AMD EPYC, Intel Xeon).", "r²SCAN+rVV10 force constants in VASP, 4 runs (97 to 104 atoms): 954 to 1,669 s each on 16 vCPUs (AMD EPYC).", "r²SCAN+rVV10 elastic constants in VASP, 6 runs (97 to 104 atoms): 1,031 to 1,891 s each on 16 vCPUs (AMD EPYC, Intel Xeon).", "HSE06 levels in VASP, 4 runs (97 to 104 atoms): 275 to 507 s each on 16 vCPUs (AMD EPYC, Intel Xeon).", "r²SCAN optical spectrum in VASP, 4 runs (97 to 104 atoms): 1,121 to 1,322 s each on 16 vCPUs (AMD EPYC, Intel Xeon)."]}